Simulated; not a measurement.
{"what": "The passage of one K atom through monolayer h-BN with a four-atom hole (one N and its three neighbours) whose 6 rim atoms each carry one H.", "series": ["Metals through monolayer h-BN with a four-atom hole (one N and its three neighbours) whose 6 rim atoms each carry one H (the metal changes)", "K through openings in monolayer h-BN (the opening changes)"], "method": "Plane-wave PAW DFT in our DFT code, with a smooth cutoff about 510 eV, Gaussian smearing of 0.01 eV, a dipole correction and a search for lower electronic states at each minimum and top. Structures, and every value that names no other method, are from r²SCAN+rVV10 on Γ alone, at its own lattice constant. The values of HSE06+rVV10, rev-vdW-DF2, RPBE are single points at those structures, and not their own minima or saddles. HSE06's rVV10 has our DFT code's own fitted damping. RPBE has no dispersion. The periodic cell is neutral, with one guest, and the sheet free-standing, with no substrate, metal film or field. Energies are static, with no zero-point or thermal terms, and with collinear spin and no spin–orbit coupling.", "search": "The learned potential PET-MAD-S 1.6 proposed the structures: it dropped the atom on up to ten spots of each face (or of one, where they're alike) and put it at 16 random places in the sheet, all within 3.1 Å of the defect's middle, and relaxed 10 ways through, of which 1 had its minima relaxed in DFT. The minima and tops given here were then relaxed in r²SCAN+rVV10, with every atom free and the cell fixed, the tops by a climbing elastic band. The atom was also dropped into the widest channel in r²SCAN+rVV10 itself. The path is the lowest over all those hops, which may be joined through copies by symmetry. Hops that looked far lower than the highest weren't climbed. No path was tried on which the atom stays behind in place of one of the sheet's, so a lower route may exist.", "lab_check": "The barriers are unchecked, as we found no measured one for a metal's passage through a known opening. Against related measurements, mostly on supported sheets or bulk crystals, r²SCAN+rVV10 missed two of our marks. Taking a top under the free atom's energy plus 0.3 eV as passable, it gave 4 of 5 reported outcomes (3 of them inferred with DFT's help), but not the only one that was blocked, Au at bilayer silica. For K on graphene it gave a binding 46% (0.46 eV) stronger, and a height just over 7% lower, than those on graphite, against marks of 25% and 7%. It met our marks on 6 bond lengths in graphene's holes (1.2% off on average; 4 are EXAFS fits of N-doped carbon powders) and on adatoms' sites and magnetism (5 of 6 right, but not Co's site).", "known_errors": "The search can miss a lower path or minimum. A second one, with other random starts and twice the effort, moved 5 of 58 random cases' barriers by over 0.1 eV: one down by 0.4 eV (53%), and four up by 8 to 14%. Another learned potential led DFT to a barrier over 0.1 eV lower in 2 of 27 (by 4 to 5%), and to such a deeper minimum in 1 of 28 (by 7% of its binding). Cells about twice as large moved 10 barriers by 0.05 eV on average (1.5% of their mean, but 45% of the smallest), and their binding energies by up to 7%, though the cases that depend most on the k-mesh weren't among them. In 4 cases VASP, on the same structures, differed by up to 0.02 eV in the barrier (at most 8%) and up to 0.13 eV in the binding energy (29% of that one).", "definitions": "A minimum counts if the guest has pulled none of the sheet's atoms from its place and lies within 3.9 Å of the defect's axis, or else only where no other was found. A landing is the lowest such one that an atom dropped from that side relaxed into, which can lie within the sheet, or at which the proposed paths stopped at over 0.5 Å from the middle on that side, if the way from there has the same top. A barrier is the path's top over that landing, so it leaves out the energy to get away again afterwards. The binding energy is the free atom's and the empty sheet's, less that of the deepest minimum that counts, which needn't lie on the path. A height is over the sheet's middle plane, as that lies about the atom. The solid metal is bcc K.", "empty_sheet": {"cell": "B33N35H6", "unstrained_lattice_constant_A": 2.499, "faces_are_alike": true, "widest_straight_channel_radius_to_the_nuclei_A": 1.78, "buckling_A": 1.79, "cell_moment_muB": {"r²SCAN+rVV10": 0.0, "HSE06+rVV10": 0.0, "rev-vdW-DF2": 0.0, "RPBE": 0.0}, "highest_filled_and_lowest_empty_level_from_the_upper_vacuum_eV": {"r²SCAN+rVV10": [-5.99, -0.99], "HSE06+rVV10": [-6.55, -1.15]}, "about": "This is the lowest form that was found from starts near the plain cut. One whose atoms have hopped to other sites could be lower.", "largest_move_as_the_opening_relaxed_A": 1.51}, "free_atom_moment_muB": {"r²SCAN+rVV10": 1.0, "HSE06+rVV10": 1.0, "rev-vdW-DF2": 1.0, "RPBE": 1.0}, "energies": {"barrier_from_above_eV": {"r²SCAN+rVV10": 1.62, "HSE06+rVV10": 1.75, "rev-vdW-DF2": 1.6, "RPBE": 1.71}, "binding_energy_eV": {"r²SCAN+rVV10": 0.27, "HSE06+rVV10": 0.25, "rev-vdW-DF2": 0.29, "RPBE": -0.04}, "top_over_the_free_atom_eV": {"r²SCAN+rVV10": 1.35, "HSE06+rVV10": 1.49, "rev-vdW-DF2": 1.32, "RPBE": 1.74}, "deepest_minimum_over_the_solid_metal_eV": {"r²SCAN+rVV10": 0.65}, "top_over_the_solid_metal_eV": {"r²SCAN+rVV10": 2.27}, "deepest_minimum_over_an_adatom_on_the_perfect_sheet_eV": {"r²SCAN+rVV10": -0.08, "HSE06+rVV10": -0.06, "rev-vdW-DF2": -0.07, "RPBE": -0.04}, "top_over_an_adatom_on_the_perfect_sheet_eV": {"r²SCAN+rVV10": 1.54, "HSE06+rVV10": 1.68, "rev-vdW-DF2": 1.53, "RPBE": 1.67}}, "agreement": {"barrier_from_above": "The 4 functionals span 0.15 eV (9% of r²SCAN+rVV10's value), and agree on the sign.", "binding_energy": "The 4 functionals span 0.33 eV (122% of r²SCAN+rVV10's value), and differ in sign.", "top_over_the_free_atom": "The 4 functionals span 0.42 eV (31% of r²SCAN+rVV10's value), and agree on the sign."}, "rates": {"about": "log₁₀ of the passages a second of an atom at the upper landing, by Arrhenius's law with an assumed, and not calculated, attempt frequency of 10¹³ per second. It leaves out getting away on the far side, and the atom's leaving by easier ways.", "at_100_C": {"r²SCAN+rVV10": -8.9, "HSE06+rVV10": -10.6, "rev-vdW-DF2": -8.6, "RPBE": -10.1, "spread_in_decades": 2.0}, "at_400_C": {"r²SCAN+rVV10": 0.9, "HSE06+rVV10": -0.1, "rev-vdW-DF2": 1.0, "RPBE": 0.2, "spread_in_decades": 1.1}}, "landing_from_above": {"height_A": 3.17, "nearest_neighbours_A": {"N": [3.21], "B": [3.39, 3.51]}, "guest_hirshfeld_moment_muB": 0.68, "guest_bader_charge_e": 0.22, "largest_move_of_a_sheet_atom_A": 0.07, "cell_moment_muB": {"r²SCAN+rVV10": 1.0, "HSE06+rVV10": 1.0, "rev-vdW-DF2": 1.0, "RPBE": 1.0}, "highest_filled_and_lowest_empty_level_from_the_upper_vacuum_eV": {"r²SCAN+rVV10": [-2.61, -1.75], "HSE06+rVV10": [-2.68, -1.89]}}, "top_of_the_path": {"height_A": 1.03, "nearest_neighbours_A": {"H": [2.34, 2.34, 2.56, 2.56, 2.58, 2.58], "N": [2.82, 2.82, 2.82, 2.82], "B": [3.02]}, "guest_hirshfeld_moment_muB": 0.46, "guest_bader_charge_e": 0.43, "largest_move_of_a_sheet_atom_A": 1.93, "cell_moment_muB": {"r²SCAN+rVV10": 1.0, "HSE06+rVV10": 1.0, "rev-vdW-DF2": 1.0, "RPBE": 1.0}, "highest_filled_and_lowest_empty_level_from_the_upper_vacuum_eV": {"r²SCAN+rVV10": [-2.5, -1.77], "HSE06+rVV10": [-2.6, -1.87]}, "energy_of_bending_the_sheet_alone_eV": 1.19}, "path": {"about": "From above to below, in r²SCAN+rVV10. Energies count from the landing from above, and the images' include the smearing's entropy.", "steps": [{"minimum_eV": 0.0, "height_A": 3.17, "nearest_neighbours_A": {"N": [3.21], "B": [3.39, 3.51]}}, {"hop": "climbed", "top_eV": 1.62, "images_height_A": [3.17, 3.13, 2.68, 1.03, -0.73, -2.34, -2.81, -3.21, -3.17], "images_eV": [0.0, 0.11, 0.61, 1.62, 1.17, 0.43, 0.22, 0.03, 0.0], "images_cell_moment_muB": [1.0, 1.0, 1.0, 1.0, 1.0, 1.0, 1.0, 1.0, 1.0]}, {"minimum_eV": 0.0, "height_A": -3.17, "nearest_neighbours_A": {"N": [3.21], "B": [3.39, 3.51]}}], "crosses_this_far_from_the_axis_A": 0.4}, "structures": {"about": "Cartesian positions in Å, from r²SCAN+rVV10, of the guest and of 24 of the sheet's atoms about its way.", "cell": [[14.996, 0.0, 0.0], [-7.498, 12.987, 0.0], [0.0, 0.0, 14.0]], "empty": ["B -2.49 2.89 -0.25", "N -1.26 2.27 -0.64", "B 1.25 -3.62 0.19", "N 1.32 -2.20 0.01", "N 2.57 -0.04 -0.01", "B 0.00 2.96 -0.64", "N 1.26 2.33 -0.90", "N 0.00 4.36 -0.31", "B 2.54 -1.47 0.00", "B 3.76 0.72 -0.18", "B 2.51 2.92 -0.52", "N 3.74 2.17 -0.34", "B -3.75 0.71 0.24", "N -2.59 -0.04 0.63", "N -3.72 2.15 -0.01", "B -1.27 -3.64 0.52", "B -2.57 -1.48 0.64", "N -1.39 -2.25 0.89", "H -0.58 -1.79 1.28", "H -1.76 0.47 0.88", "H -1.28 1.29 -0.89", "H 1.27 1.40 -1.28", "H 1.71 0.46 0.17", "H 0.46 -1.71 -0.17"], "landing_from_above": ["K 0.56 3.25 2.67", "B -2.50 2.89 -0.25", "N -1.26 2.27 -0.66", "B 1.25 -3.62 0.20", "N 1.32 -2.20 0.04", "N 2.57 -0.04 -0.01", "B -0.01 2.96 -0.66", "N 1.26 2.33 -0.90", "N 0.01 4.36 -0.29", "B 2.54 -1.47 0.01", "B 3.76 0.72 -0.19", "B 2.52 2.92 -0.52", "N 3.74 2.17 -0.34", "B -3.75 0.71 0.24", "N -2.60 -0.04 0.64", "N -3.72 2.15 0.00", "B -1.27 -3.63 0.53", "B -2.57 -1.48 0.64", "N -1.39 -2.25 0.92", "H -0.60 -1.79 1.33", "H -1.77 0.46 0.94", "H -1.28 1.29 -0.87", "H 1.27 1.38 -1.24", "H 1.72 0.44 0.24", "H 0.46 -1.70 -0.11"], "top_of_the_path": ["K 0.00 0.45 1.06", "B -2.51 2.90 -0.34", "N -1.27 2.25 -0.70", "B 1.31 -3.62 0.60", "N 1.52 -2.25 1.01", "N 2.76 -0.04 0.74", "B 0.00 2.93 -0.66", "N 1.27 2.25 -0.70", "N 0.00 4.35 -0.44", "B 2.67 -1.48 0.63", "B 3.82 0.72 0.12", "B 2.51 2.90 -0.34", "N 3.74 2.16 -0.11", "B -3.82 0.72 0.12", "N -2.76 -0.04 0.74", "N -3.74 2.16 -0.11", "B -1.31 -3.62 0.60", "B -2.67 -1.48 0.63", "N -1.52 -2.25 1.02", "H -0.89 -1.86 1.71", "H -2.30 0.44 1.50", "H -1.33 1.29 -0.98", "H 1.33 1.29 -0.98", "H 2.30 0.44 1.50", "H 0.89 -1.86 1.70"]}, "run_times": ["relaxation with r²SCAN+rVV10 in our DFT code (2 atoms): 4 s on 8 vCPUs (AMD EPYC).", "starting structures, relaxed by the learned potential PET-MAD-S 1.6 (74 atoms): 88 s on 4 vCPUs (AMD EPYC).", "r²SCAN+rVV10 relaxations in our DFT code, with searches for lower electronic states, 17 runs (74 to 75 atoms): 35 to 574 s each on 16 vCPUs (AMD EPYC, Intel Xeon).", "a search for resting places and paths, by the learned potential PET-MAD-S 1.6 (75 atoms): 1,101 s on 8 vCPUs (AMD EPYC).", "r²SCAN+rVV10 climbing elastic band in our DFT code, with a search for lower electronic states at its top (75 atoms): 919 s on 16 vCPUs (Intel Xeon).", "single points in our DFT code, with searches for lower electronic states, by r²SCAN+rVV10, rev-vdW-DF2, RPBE, 4 runs (1 to 75 atoms): 43 to 165 s each on 16 vCPUs (AMD EPYC, Intel Xeon).", "HSE06+rVV10 single point in our DFT code, started from r²SCAN+rVV10's, with searches for lower electronic states, 2 runs (75 atoms): 21 to 30 s each on one H100.", "single points in our DFT code, with searches for lower electronic states, by r²SCAN+rVV10 (74 atoms): 45 s on 16 vCPUs (Intel Xeon).", "HSE06+rVV10 single point in our DFT code, started from r²SCAN+rVV10's, with searches for lower electronic states, 2 runs (1 to 74 atoms): 12 to 24 s each on one H200.", "r²SCAN+rVV10 relaxation of the solid metal in our DFT code (1 atoms): 16 s on 8 vCPUs (AMD EPYC)."]}